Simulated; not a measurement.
{"formula": "La2Au4Ge3Bi", "space_group": "P-4m2", "property": "electric field gradients and quadrupole couplings", "method": {"name": "r²SCAN", "program": "dft", "known_error": "These runs use's own PAW data, which differ from the ground state's."}, "notes": ["Spin–orbit coupling is left out, which can move the gradients at and beside Au and Bi. In our tests it moved some heavy elements' by next to nothing, and Bi's in Bi₂Se₃ by over half."], "values": {"sites": {"La": {"Vzz_1e21_V_per_m2": 3.74, "asymmetry": 0.29, "isotope": "139La", "quadrupole_coupling_size_MHz": 18.6, "highest_NQR_line_MHz": 3.96}, "Au1": {"Vzz_1e21_V_per_m2": -13.9, "asymmetry": 0.0, "isotope": "197Au", "quadrupole_coupling_size_MHz": 184, "highest_NQR_line_MHz": 91.8}, "Au2": {"Vzz_1e21_V_per_m2": -14.0, "asymmetry": 0.0, "isotope": "197Au", "quadrupole_coupling_size_MHz": 186, "highest_NQR_line_MHz": 92.8}, "Au3": {"Vzz_1e21_V_per_m2": -13.5, "asymmetry": 0.18, "isotope": "197Au", "quadrupole_coupling_size_MHz": 179, "highest_NQR_line_MHz": 89.8}, "Ge1": {"Vzz_1e21_V_per_m2": -8.23, "asymmetry": 0.0, "isotope": "73Ge", "quadrupole_coupling_size_MHz": 39.0, "highest_NQR_line_MHz": 6.5}, "Ge2": {"Vzz_1e21_V_per_m2": 0.82, "asymmetry": 0.33, "isotope": "73Ge", "quadrupole_coupling_size_MHz": 3.88, "highest_NQR_line_MHz": 0.641}, "Bi": {"Vzz_1e21_V_per_m2": -34.5, "asymmetry": 0.0, "Vzz_axis": "along c", "isotope": "209Bi", "quadrupole_coupling_size_MHz": 352, "highest_NQR_line_MHz": 58.7}}}, "structure": {"cell": {"a": 4.494, "c": 11.216}, "sites": [["La", "2g", 0, 0.5, 0.2248], ["Au", "1a", 0, 0, 0], ["Au", "1b", 0.5, 0.5, 0], ["Au", "2g", 0, 0.5, 0.6562], ["Ge", "1c", 0.5, 0.5, 0.5], ["Ge", "2g", 0, 0.5, 0.8764], ["Bi", "1d", 0, 0, 0.5]], "relaxed_in": "r²SCAN", "starting_structure": "a calculated one from the Alexandria database"}, "ground_state": {"method": "r²SCAN", "program": "dft", "energy_above_hull_meV_per_atom": 55, "magnetic_order": "none"}, "notes_on_the_results": {"notes": ["The gradients are for atoms at rest. Vzz is the tensor's principal value of largest size. A coupling is the size of eQVzz/h, for the isotope's tabulated quadrupole moment Q (Stone, IAEA, INDC(NDS)-0833, 2021, and for Bi arXiv:2503.19488). A site's number counts its element's sites in the structure's order.", "By Löwdin's projections in the DFT code, Bi's p orbital along the axis of Vzz holds 1.28 electrons, and the two across it 1.04 each on average. These counts move charge from anions to cations, so they compare only between sites with like neighbours, and to about 0.03 electron. In our tests such counts followed large changes of a gradient, but not always those of about 10%.", "The gradient at Au1, Au2 and Au3 is less sure than the known error says. Those of linear gold(I) were 11 to 38% too small, and those of square-planar gold(III) up to 1.9 mm/s off, most of all where the measured one is near zero.", "At La, Au1, Au2, Au3, Ge1 and Ge2, a coarser mesh of k-points may change the gradient by up to a quarter, or by 0.04 × 10²¹ V/m² where it is small."]}, "run_times": {"this_property": ["r²SCAN single point with electric field gradients (10 atoms, 1,620 k-points): 2.5 min on 4 vCPUs (Intel Xeon).", "r²SCAN single point with electric field gradients on a coarser k-mesh as a check (10 atoms, 784 k-points): 48 s on 4 vCPUs (Intel Xeon).", "r²SCAN single point (10 atoms, 384 k-points): 37 s on 4 vCPUs (AMD EPYC).", "Together these used 16 vCPU-minutes."]}}